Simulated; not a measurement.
{"formula": "IrSbP", "space_group": "P2_1/c", "property": "relaxed structure and formation energy", "method": {"name": "r²SCAN", "program": "our DFT code", "known_error": "On compounds other than oxides and halides in our tests, it missed measured formation enthalpies by 0.06 eV per atom and volumes by 1.6% on average. Its competing phases and elements may have used any of our builds. Put on one zero, their energies agreed within 0.13 meV per atom in nine of ten, but about one magnetic run in fifty ended in another state."}, "notes": ["A learned potential took the relaxation's first steps, and DFT finished it. No distortion of lower symmetry was looked for, except any that an order of spins or orbitals brings, so the crystal may be unstable against one.", "The values with spin–orbit coupling rest on a further run, with no atom moved. All the others leave it out. In our tests on six compounds, our DFT code and VASP differed by 0.01 eV per atom on average in the coupling's effect on the formation energy.", "The hull is built from a list of measured and predicted phases of these elements, in the same method. Most of those were relaxed by a learned potential and then loosely by DFT, which in a few left the potential's cell as it was.", "In our tests the cohesive energies of 22 transition metals missed by 0.4 eV per atom on average, and a compound carries its elements' errors in proportion.", "The formation energy is relative to fcc Ir, rhombohedral Sb and black P (measured enthalpies usually start from red P or else from white P, which lies higher).", "Our list of phases has no other structure of this formula, so none was compared."], "caution": "Some of these results are doubtful; see the notes after them.", "structure": {"cell": {"a": 6.246, "b": 6.19, "c": 6.265, "beta": 112.44}, "sites": [["Ir", "4e", 0.2058, 0.0168, 0.2018], ["Sb", "4e", 0.3434, 0.623, 0.1372], ["P", "4e", 0.1487, 0.136, 0.8254]], "relaxed_in": "r²SCAN", "before_relaxation": {"source": "a calculated one from the Alexandria database", "space_group": "P2_1/c", "cell": {"a": 6.282, "b": 6.231, "c": 6.303, "beta": 112.46}, "sites": [["Ir", "4e", 0.2055, 0.0172, 0.2015], ["Sb", "4e", 0.3434, 0.6236, 0.1373], ["P", "4e", 0.1488, 0.1368, 0.8254]]}}, "values": {"formation_energy_eV_per_atom": -0.642, "energy_above_hull_meV_per_atom": 0, "cohesive_energy_eV_per_atom": 4.99, "band_gap_eV": 1.09, "gap_is_direct": false, "least_direct_gap_eV": 1.15, "density_g_per_cm3": 10.24, "volume_Å3_per_atom": 18.65, "magnetic_order": "none", "formation_energy_with_spin_orbit_eV_per_atom": -0.629, "band_gap_with_spin_orbit_eV": 1.04, "least_direct_gap_with_spin_orbit_eV": 1.07, "dimensions_of_bonding": 3, "is_polar": false, "nearest_neighbours_Å": {"Ir–P": 2.35, "Sb–P": 2.56}, "neighbours": {"Ir": "3 P (1 at 2.35 and 2 at 2.36 Å), 3 Sb (2 at 2.67 and 1 at 2.69 Å) and 1 Ir at 2.84 Å", "Sb": "2 P at 2.56 and 3.32 Å and 3 Ir (2 at 2.67 and 1 at 2.69 Å) [2 more P at 3.43 to 3.50 Å]", "P": "3 Ir (1 at 2.35 and 2 at 2.36 Å) and 2 Sb at 2.56 and 3.32 Å"}, "shortest_distances_of_other_pairs_Å": {"Sb–Sb": 3.42}, "lowest_mixture_of_other_formulas": [{"formula": "IrP2", "space_group": "P2_1/c", "share_of_atoms": 0.5, "formation_energy_eV_per_atom": -0.829, "structure_is_from": "the Materials Project"}, {"formula": "IrSb2", "space_group": "P2_1/c", "share_of_atoms": 0.5, "formation_energy_eV_per_atom": -0.434, "structure_is_from": "the Materials Project"}], "energy_above_that_mixture_meV_per_atom": -11}, "notes_on_the_results": {"notes": ["Through its 3 P, Ir shares an edge with 1 Ir, and corners with 4 Ir (Ir–P–Ir 127 to 129°). That count leaves out Sb.", "The relaxed crystal is itself among the listed phases, one from Alexandria.", "No moments survive from a start with parallel spins.", "The band gap is indirect, from a point near k = (0.44, 0.49, −0.54) to a point near k = (0.05, 0, 0.04). The least direct gap lies at a point near k = (0.45, 0.48, −0.54). Here k is in the reciprocal axes of the conventional cell.", "Without spin–orbit coupling, a narrow gap in r²SCAN of a compound of Sb, Te, Hg or Tl can be too wide as well as too narrow."]}, "run_times": {"relaxation_and_ground_state": ["The learned potential PET-MAD, first guess at the structure, which DFT may not use (12 atoms): 9 s on 4 vCPUs (AMD EPYC).", "Our DFT code, r²SCAN single point, 3 runs (12 atoms): from 11 s (36 k-points) to 22 s (180 k-points) on 4 vCPUs (AMD EPYC), summing to 48 s.", "Our DFT code, r²SCAN relaxation (12 atoms, 40 k-points, 6 steps): 23 s on 4 vCPUs (AMD EPYC).", "Our DFT code, r²SCAN single point with band energies (12 atoms, 48 k-points, bands at 111 k-points): 9 s on 16 vCPUs (AMD EPYC).", "Our DFT code, r²SCAN single point with band energies, 5 runs (12 atoms, 48 k-points): from 14 s (bands at 50 k-points) to 20 s (bands at 30 k-points) on 4 vCPUs (AMD EPYC), summing to 79 s.", "Our DFT code, r²SCAN+SOC single point with band energies (12 atoms, 36 k-points, bands at 15 k-points): 17 s on 16 vCPUs (AMD EPYC).", "Together these used 18 vCPU-minutes."]}}